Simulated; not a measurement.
{"formula": "CmPdCuSi2", "space_group": "I-4m2", "property": "magnetic ground state among collinear orders", "method": {"name": "r²SCAN", "program": "dft", "known_error": "On compounds of Ce, Yb and the actinides in our tests, it told rightly whether a magnet has a net moment or is an antiferromagnet in 29 of 41, and gave moments to 30 of 43 that have no magnetic order."}, "notes": ["The moments are spins alone, and a site's is that within a sphere whose radius is about 0.4 of its atom's shortest bond.", "The values with spin–orbit coupling rest on a further run, with no atom moved and the spins started along c. All the others leave it out.", "Nearly all the compounds of Cm from which the hull is built are copies of like elements' compounds, so a missing competing phase is likelier than usual.", "r²SCAN can choose the wrong magnetic order in a metal."], "caution": "Some of these results are doubtful; see the notes after them.", "values": {"magnetic_order": "antiferromagnetic", "kind_of_order_is_decided_in_this_method": true, "net_moment_μB_per_formula_unit": 0.0, "site_moments_μB": {"Cm": [6.88, -6.88]}, "with_spin_orbit": {"sizes_of_spin_moments_μB": {"Cm": 6.71}}, "without_it_on_the_same_k_points": {"sizes_of_spin_moments_μB": {"Cm": 6.88}}, "list_of_orders": [{"order": "the ground state's order (spins opposed in half of the Cm–Cm pairs at 4.08 Å and 2/3 at 5.78 Å)", "energy_meV_per_magnetic_atom": -15.6}, {"order": "spins opposed in none of the Cm–Cm pairs at 4.08 Å and 2/3 at 5.78 Å", "energy_meV_per_magnetic_atom": -10.8}, {"order": "parallel spins", "energy_meV_per_magnetic_atom": 0}, {"order": "spins opposed in all of the Cm–Cm pairs at 4.08 Å and 1/3 at 5.78 Å", "energy_meV_per_magnetic_atom": 4.5}]}, "structure": {"cell": {"a": 4.076, "c": 10.038}, "sites": [["Cm", "2a", 0, 0, 0], ["Pd", "2c", 0, 0.5, 0.25], ["Cu", "2d", 0, 0.5, 0.75], ["Si", "4e", 0, 0, 0.3828]], "relaxed_in": "r²SCAN", "starting_structure": "a calculated one, made by putting other elements into a structure from the Materials Project or the Crystallography Open Database, with its cell estimated from like compounds, by learned potentials and a fit to DFT's volumes"}, "ground_state": {"method": "r²SCAN", "program": "dft", "energy_above_hull_meV_per_atom": 0}, "notes_on_the_results": {"notes": ["By their coarse meshes of k-points, the list's energies can be several meV off.", "Spins are opposed in half of the Cm–Cm pairs at 4.08 Å and in all at 5.76 Å. The spins form alternating (101) layers, 3.8 Å apart.", "This is the lowest state found from four collinear starts. The list's distances and energies, per Cm, are from rougher runs with fewer k-points, on the structure relaxed from parallel spins. With the two compared states relaxed and with the full k-points, this state lies 17.0 meV per Cm below parallel spins."]}}